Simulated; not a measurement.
{"formula": "Gd2Au5Al10Si2", "space_group": "I4/mmm", "property": "orbital make-up of the electronic states", "method": {"name": "r²SCAN, with Löwdin's projections of the states", "program": "our DFT code", "known_error": "In our tests on 61 crystals, our DFT code and VASP agreed within 0.05 eV on a centre and 1 point on a share nine times in ten, but another choice of orbitals often changes a share by 10 to 60% of itself, and typically moves a centre by 0.1 eV, or by 0.3 for an early metal's d and 0.7 for a metal's p."}, "notes": ["Our DFT code projects the states on free atoms' orbitals, made orthogonal by Löwdin's method, and our own script averages over energy, so counts and shares are approximate.", "A shell's centre is the mean energy of the middle 80% of its filled states, over all its element's atoms, and its marks are the means around their 10% and 90% points. Its count includes its share of the bonds, so a formally empty shell has one too.", "r²SCAN puts Gd's filled 4f states about 3 eV too high, and its empty ones too low.", "Energies are from the Fermi level, and states are counted down to −12 eV, or −17 for Gd 5d, Al 3p and Si 3p. A shell may have gaps between its marks, so its centre is a mean and needn't be a level. Weight in a distant band can pull a mark far out, and the centre too.", "Densities of states are of both spins, and are converged to about 5%, except beside narrow peaks and in dips. Those at the Fermi level are averaged over about 0.1 eV, so beside a steep edge they take in its tail.", "The rest of the states lies in shells that aren't named, such as most elements' outer s, or in no orbital, as between the atoms. Most metals' empty p shells aren't projected on, so their neighbours' counts and shares take in part of that weight.", "The d shell of Gd is wide enough to take in part of the neighbours' states, so its weight in the filled states and at the Fermi level can be too high.", "These states are calculated without spin–orbit coupling, which would split Au 5d and Gd 4f.", "The remaining notes are on the crystal's structure and ground state.", "r²SCAN can choose the wrong magnetic order in a metal."], "caution": "The crystal's structure or ground state is in some doubt; see the notes after the results.", "values": {"filled_shells": {"Gd 5d": {"electrons_per_atom": 2.2, "centre_eV": -2.78, "lower_mark_eV": -7.5, "upper_mark_eV": -0.4}, "Gd 4f": {"electrons_per_atom": 7.1, "centre_eV": -5.86, "lower_mark_eV": -6.0, "upper_mark_eV": -5.7}, "Au 5d": {"electrons_per_atom": 9.5, "centre_eV": -6.37, "lower_mark_eV": -7.5, "upper_mark_eV": -4.9}, "Al 3p": {"electrons_per_atom": 2.2, "centre_eV": -4.13, "lower_mark_eV": -8.7, "upper_mark_eV": -0.9}, "Si 3p": {"electrons_per_atom": 3.1, "centre_eV": -3.85, "lower_mark_eV": -7.2, "upper_mark_eV": -1.2}}, "states_at_the_fermi_level_per_eV_per_atom": 0.25, "mean_states_per_eV_per_atom_in_ranges_from_the_fermi_level": {"−1.5 to 0 eV": 0.33, "−0.3 to 0 eV": 0.28, "0 to 0.3 eV": 0.28, "0 to 1.5 eV": 0.72}, "shares_at_the_fermi_level_percent": {"Al 3p": 41, "Gd 5d": 22, "Si 3p": 7, "Au 5d": 4, "Gd 4f": 3, "the rest": 23}, "states_at_the_fermi_level_per_eV_per_atom_of_its_element": {"Gd 5d": 0.52, "Gd 4f": 0.069, "Au 5d": 0.04, "Al 3p": 0.19, "Si 3p": 0.16}}, "structure": {"cell": {"a": 4.251, "c": 38.877}, "sites": [["Gd", "4e", 0, 0, 0.1104], ["Au", "2a", 0, 0, 0], ["Au", "4e", 0, 0, 0.2116], ["Au", "4e", 0, 0, 0.4249], ["Al", "4d", 0, 0.5, 0.25], ["Al", "8g", 0, 0.5, 0.0384], ["Al", "8g", 0, 0.5, 0.1746], ["Si", "4e", 0, 0, 0.3633]], "relaxed_in": "r²SCAN", "starting_structure": "a calculated one from the Open Quantum Materials Database"}, "ground_state": {"method": "r²SCAN", "program": "our DFT code", "energy_above_hull_meV_per_atom": 17, "magnetic_order": "antiferromagnetic", "kind_of_order_is_decided_in_this_method": false}, "notes_on_the_results": {"notes": ["Within 1.5 eV of the Fermi level the density of states, per eV and atom and averaged over about 0.1 eV, is highest (2.80) at +1.25 eV. It stays above half of that from +1.12 to +1.38 eV. Within 1.5 eV of the Fermi level it is lowest (0.13) at +0.65 eV.", "The remaining notes are on the crystal's structure and ground state.", "The magnetic order is undecided, since the lowest states are too close to rank with confidence."]}, "run_times": {"this_property": ["Our DFT code, r²SCAN single point with density of states (38 atoms, 192 k-points, 768-point k-mesh for the density of states, spin-polarised): 4.0 min on 16 vCPUs (AMD EPYC)."]}}